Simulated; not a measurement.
{"formula": "C12H36I4O6S6Zn", "space_group": "R-3", "property": "effective masses", "method": {"name": "r²SCAN+rVV10 without spin–orbit coupling or phonons, as the bare bands' conductivity masses, averaged over each edge's carriers at 300 K", "program": "The DFT code and BoltzTraP2 26.3.1"}, "notes": ["A carrier's mass is the harmonic mean over directions.", "The distance to the next band is the least at one k-point, among the states within 0.1 eV of the edge.", "A density-of-states mass gives the effective density of states at 300 K, and can lie under the conductivity mass where a band isn't parabolic.", "Spin–orbit coupling on its heavy atoms can change the masses markedly.", "Values are capped at 50 mₑ. A heavier mass is only rough, and the interpolation's noise can make it far too light.", "Coordinates of k are in the reciprocal axes of the conventional cell.", "The remaining notes are on the crystal's structure and ground state.", "In a crystal of molecules, the gap in r²SCAN+rVV10 was typically 35 to 45% narrower than by G₀W₀ in our tests.", "With spin–orbit coupling a gap in r²SCAN+rVV10 is usually too narrow, so it needn't be nearer the real one than the gap without."], "caution": "Some of these results are doubtful; see the notes after them.", "structure": {"cell": {"a": 11.649, "c": 19.026}, "sites": [["Zn", "3a", 0, 0, 0], ["H", "18f", 0.0008, 0.3732, 0.2961], ["H", "18f", 0.0158, 0.7353, 0.1685], ["H", "18f", 0.0116, 0.7607, 0.651], ["H", "18f", 0.0136, 0.2486, 0.1949], ["H", "18f", 0.062, 0.613, 0.1898], ["H", "18f", 0.0501, 0.79, 0.3047], ["C", "18f", 0.0112, 0.6585, 0.9859], ["C", "18f", 0.0155, 0.3132, 0.1528], ["O", "18f", 0.0592, 0.1713, 0.0606], ["S", "18f", 0.044, 0.7874, 0.9244], ["I", "6c", 0, 0, 0.2505], ["I", "6c", 0, 0, 0.4234]], "relaxed_in": "r²SCAN+rVV10", "starting_structure": "a measured one from the Crystallography Open Database"}, "values": {"electron_mass_mₑ": "over 50", "electron_masses_by_direction_mₑ": {"in the ab plane": "over 50", "along c": "over 50"}, "electron_density_of_states_mass_mₑ": 17, "effective_density_of_conduction_states_at_300_K_per_cm3": 1.8e+21, "conduction_bottom_at": "near k = (0, 0, 0.66)", "distance_to_the_next_conduction_band_eV": 2.05, "hole_mass_mₑ": "over 50", "hole_masses_by_direction_mₑ": {"in the ab plane": "over 50", "along c": "over 50"}, "hole_density_of_states_mass_mₑ": 19, "effective_density_of_valence_states_at_300_K_per_cm3": 2.1e+21, "valence_top_at": "zone-boundary point k = (0.5, 0, 0.5)", "distance_to_the_next_valence_band_eV": 0.35}, "ground_state": {"method": "r²SCAN+rVV10", "program": "dft", "energy_above_hull_meV_per_atom": 123, "magnetic_order": "none"}, "notes_on_the_results": {"notes": ["Electrons, whose edge lies at a point near k = (0, 0, 0.66): 360 mₑ in the ab plane and 61 along c, with a harmonic mean of 140. Their density-of-states mass, with all bands and valleys, is 17.4 mₑ. At the edge's own wavevector, the next band lies 2.18 eV higher. Among the states within 0.1 eV of the edge, that vertical distance falls to about 2.05 eV.", "The valence band comes within 0.02 eV of its top at a point near k = (0, 0, 0.66) too.", "Holes, whose edge lies at the zone-boundary point k = (0.5, 0, 0.5): 1000 mₑ in the ab plane and 51 along c, with a harmonic mean of 140. Their band comes within 0.02 eV of that edge at a point near k = (0, 0, 0.66), where the gap counts as direct. Their density-of-states mass, with all bands and valleys, is 19.0 mₑ. At the edge's own wavevector, the next band lies 0.41 eV lower. Among the states within 0.1 eV of the edge, that vertical distance falls to about 0.35 eV.", "A check of the slopes at some points suggests that the interpolation makes the holes about 13% too heavy.", "The remaining notes are on the crystal's structure and ground state.", "Its volume ends 7% smaller than in the measured structure from which it began. The calculation leaves out thermal and zero-point expansion."], "on_the_method": {"known_error": "We have no test on crystals of molecules or on bands as narrow as its electrons' and holes', whose masses depend strongly on the functional, and whose real carriers often hop as small polarons."}}, "run_times": {"this_property": ["r²SCAN+rVV10 single point with band energies, 5 runs (65 atoms, 3×3×3 k-mesh): from 11 s (bands at 2 k-points) to 2.0 min (bands at 320 k-points) on 16 vCPUs, summing to 3.7 min.", "BoltzTraP2, band interpolation and Boltzmann transport (65 atoms, 6 bands, 19 irreducible k-points): 3 s on 4 vCPUs (Intel Xeon).", "Together these used 60 vCPU-minutes."]}}